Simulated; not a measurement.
{"formula": "Ba2SrIr", "space_group": "Cmcm", "property": "one free layer's structure and bands, and the energy to peel it off the crystal", "method": {"name": "r²SCAN+rVV10", "program": "dft", "known_error": "In our tests its exfoliation energies lay within the wide scatter of measurements for three crystals and 35% under the one measurement for a fourth, and of gapless layers only graphene has been compared, whose work function it put 0.3 eV too low."}, "notes": ["The layer's values leave out spin–orbit coupling.", "The layer was relaxed with about 14 Å of vacuum between its images, keeping its symmetry, and wasn't tested for distortions or unstable vibrations. Its cell is converged to about 0.3% by its stress, with any steps made between relaxations in fixed cells.", "The space group and the ground state are the bulk crystal's, as are the sizes of the errors in the later notes, though their warnings about the method hold for the layer too."], "caution": "Some of these results are doubtful; see the notes after them.", "structure": {"free_layer": {"layer_group_in_its_standard_setting": "pmmn", "cell": {"a": 4.343, "b": 10.149, "gamma": 90.0}, "columns": ["element", "x", "y", "height_Å"], "atoms": [["Ba", 0.75, 0.5753, -1.392], ["Ba", 0.75, 0.9247, -1.392], ["Ba", 0.25, 0.0753, 1.392], ["Ba", 0.25, 0.4247, 1.392], ["Sr", 0.25, 0.25, -2.224], ["Sr", 0.75, 0.75, 2.224], ["Ir", 0.75, 0.25, -0.154], ["Ir", 0.25, 0.75, 0.154]], "relaxed_in": "r²SCAN+rVV10"}, "bulk_crystal": {"cell": {"a": 4.306, "b": 14.417, "c": 10.101}, "sites": [["Ba", "8f", 0, 0.1525, 0.0735], ["Sr", "4c", 0, 0.4069, 0.25], ["Ir", "4c", 0, 0.7604, 0.25]], "relaxed_in": "r²SCAN+rVV10", "starting_structure": "a calculated one from the Alexandria database"}}, "values": {"exfoliation_energy_meV_per_Å2": 44.7, "exfoliation_energy_meV_per_atom": 243, "layer_band_gap_eV": 0.0, "layer_states_at_fermi_level_per_eV_per_atom": 0.62, "layer_work_function_eV": 2.8, "layer_magnetic_order": "none", "layer_thickness_between_outermost_nuclei_Å": 4.45, "layer_strain_when_freed_percent": {"least": 0.5, "greatest": 0.8}, "layer_spacing_in_the_crystal_Å": 7.21, "shortest_contact_between_layers_Å": 4.51}, "ground_state": {"method": "r²SCAN+rVV10", "program": "dft", "energy_above_hull_meV_per_atom": 62, "magnetic_order": "ferromagnetic", "kind_of_order_is_decided_in_this_method": false}, "notes_on_the_results": {"notes": ["Those differ slightly, which adds to the error of any difference between the runs, and can by itself fail a check.", "The crystal's moments died in the free layer, and its values are without them. A run can lose moments even where they would lower its energy, so the layer may still be magnetic.", "The shortest contact between the crystal's layers is Ba–Sr, which may be partly a chemical bond, unlike those in the van der Waals crystals of our tests.", "The remaining notes are on the crystal's structure and ground state.", "Another structure of this formula, one from Alexandria in space group Immm, lies 32 meV per atom below the crystal.", "The magnetic order is undecided, since no order with opposed spins was tried. DFT often gives a metal weak moments that the real one lacks, so this one's may not be real."]}, "run_times": {"this_property": ["r²SCAN+rVV10 single point, 14 runs (8 atoms, 702 k-points, spin-polarised): 1.9 to 6.6 min each on 16 vCPUs, summing to 55 min.", "r²SCAN+rVV10 single point, 4 runs (8 atoms, 78 k-points, spin-polarised, cell with vacuum): 50 s to 2.2 min each on 16 vCPUs, summing to 7.1 min.", "r²SCAN+rVV10 single point (8 atoms, 78 k-points, cell with vacuum): 2.2 min on 4 vCPUs (Intel Xeon).", "r²SCAN+rVV10 relaxation in a fixed cell, 5 runs (8 atoms, 78 k-points, cell with vacuum): from 69 s (2 steps) to 2.5 min (4 steps) on 16 vCPUs (Intel Xeon), summing to 8.4 min.", "r²SCAN+rVV10 single point with band energies (8 atoms, 78 k-points, bands at 90 k-points, cell with vacuum): 56 s on 16 vCPUs (Intel Xeon).", "Together these used 19 vCPU-hours."]}}